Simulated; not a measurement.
{"material": "amorphous Ta₆₁Hf₃₉ oxide", "family": "amorphous high-κ oxides", "design": {"base": "Ta", "second": "Hf", "second_percent": 39, "third": null, "third_percent": 0, "fourth": null, "fourth_percent": 0, "nitrogen": 0}, "nominal_atomic_percent": {"Hf": 11.8, "O": 69.74, "Ta": 18.46}, "method": "One cell of this glass, which learned potentials quenched from the melt and DFT then relaxed. One cell's values scatter about the glass's. Springs kept the hot anions from pairing. So fast a quench leaves more disorder than a real glass has, and the composition may really crystallise or unmix. VASP then calculated the cells in r²SCAN+rVV10 at one k-point, without spin. A cell counts as relaxed if no force is over 0.15 eV/Å. A learned potential proposes how the ions follow a strain or a field, and directions in which it slides are pinned. That can leave one cell's modulus a fifth too high. The moduli are Voigt's averages, an upper bound. Neighbours are counted within 1.32 times the cation's usual distance to its three nearest anions, and their means are over the cations. The mean bond length averages each kind of bond's median. The formation energy is from the elements' crystals and molecules, whose runs had their own cutoff and k-meshes, with no correction. The electrons' responses are plain r²SCAN's. The spectrum is of independent electrons on a finer mesh, with the empty bands raised by HSE06's shift. Tauc's line is fitted where α is 30,000 to 200,000 per cm, and no gap is given where it ends well below the cells' lowest transitions. The index is at 633 nm, from ε∞ in a finite field, with that spectrum's dispersion.", "check_against_measurements": {"summary": "Against measurements on dense films and bulk glasses of oxides and oxynitrides, this method's mean error, and its root-mean-square error in a change, were: density 1% low and 5% (45 cases); Young's modulus 18% low and 21% (29 cases); index 1% high and 3% (34 cases); dielectric constant κ 3% low and 37% (76 cases); Tauc gap 13% low and 23% (31 cases, and 1 with no value). Over amorphous materials of all sorts, they were 1% high and 2% for 50 bond lengths, and 1% high and 13% for 53 coordination numbers. No formation energy or thermal conductivity was compared.", "properties": {"density": {"bar": "met", "least_change_taken_as_resolved": "12%"}, "Young's modulus": {"bar": "missed, with an error in a change of 21% (23% among films), against a bar of 11% and 64% for predicting no change", "least_change_taken_as_resolved": "26%"}, "refractive index": {"bar": "missed, with an error in a change of 4.1% among films, against a bar of 3.5% and 19% for predicting no change", "least_change_taken_as_resolved": "7%"}, "dielectric constant κ": {"bar": "missed, with an error in a change of 37% (45% among films), against a bar of 15% and 90% for predicting no change", "least_change_taken_as_resolved": "57%"}, "Tauc gap": {"bar": "missed, with an error in a change of 23%, against a bar of 9% and 39% for predicting no change", "least_change_taken_as_resolved": "26%"}, "mean bond length": {"bar": "missed, with an error in a change of 2.7% among films, against a bar of 2% and 22% for predicting no change", "least_change_taken_as_resolved": "4%"}, "mean coordination number": {"bar": "missed, with an error in a change of 13% (15% among films), against a bar of 10% and 69% for predicting no change", "least_change_taken_as_resolved": "17%"}}}, "atoms_in_the_cell": {"Hf": 11, "O": 67, "Ta": 18}, "density_g_per_cm3": 8.259, "youngs_modulus_gpa": 116.793, "mean_coordination": 5.897, "mean_bond_length_angstrom": 2.02, "formation_energy_ev_per_atom": -3.255, "bulk_modulus_gpa": 97.017, "shear_modulus_gpa": 44.942, "failures": [], "structure_from_the_learned_potential": {"cubic_cell_side_angstrom": 10.84, "positions_angstrom": {"Hf": [[5.349, 0.913, 1.692], [6.151, 1.64, 8.906], [7.785, 3.008, 0.93], [7.38, 3.25, 3.982], [1.932, 9.53, 0.959], [7.477, 9.489, 7.952], [9.926, 10.741, 10.824], [1.299, 4.864, 8.655], [2.2, 8.694, 8.425], [5.276, 8.709, 10.142], [6.102, 5.99, 1.28]], "O": [[2.335, 0.513, 0.113], [6.843, 7.132, 5.541], [3.962, 7.828, 8.155], [7.082, 9.632, 3.643], [0.836, 7.875, 1.552], [10.463, 1.967, 6.837], [9.064, 8.156, 2.465], [4.139, 1.757, 9.327], [6.84, 9.73, 6.043], [1.025, 4.553, 6.509], [0.132, 0.941, 9.286], [9.395, 0.303, 3.584], [6.187, 1.947, 0.084], [5.311, 2.678, 4.446], [6.928, 1.806, 2.481], [6.993, 7.76, 0.401], [2.516, 10.797, 4.64], [9.242, 6.524, 9.797], [3.256, 5.112, 8.86], [4.124, 7.317, 4.103], [5.944, 10.433, 9.051], [5.086, 0.214, 3.679], [6.583, 5.417, 8.499], [0.615, 2.529, 1.403], [4.613, 5.548, 6.696], [3.601, 1.779, 2.362], [0.811, 2.217, 4.333], [1.062, 4.947, 10.63], [10.144, 3.842, 8.815], [9.244, 2.766, 2.62], [3.137, 2.358, 5.885], [9.475, 10.157, 5.994], [1.752, 4.723, 2.427], [10.244, 5.675, 2.513], [4.365, 5.493, 2.002], [0.418, 9.046, 4.256], [6.399, 7.993, 8.594], [9.047, 1.685, 10.62], [4.349, 9.192, 5.472], [4.929, 6.656, 10.447], [2.917, 9.228, 2.63], [6.3, 7.47, 2.824], [6.637, 4.548, 5.436], [1.77, 2.786, 8.197], [8.062, 0.759, 8.094], [7.752, 1.712, 5.312], [8.862, 9.422, 9.594], [1.708, 6.985, 3.908], [0.912, 6.922, 8.587], [8.298, 10.413, 1.134], [8.798, 5.303, 7.352], [2.6, 10.625, 8.085], [9.073, 8.001, 7.408], [7.031, 4.458, 2.388], [9.784, 7.074, 5.106], [5.478, 2.753, 7.351], [5.613, 9.857, 1.051], [3.197, 8.886, 10.331], [9.314, 4.267, 0.321], [0.261, 9.285, 7.791], [6.953, 4.69, 10.783], [3.454, 4.509, 4.665], [0.269, 10.804, 1.661], [0.493, 9.139, 10.221], [1.796, 8.338, 6.249], [8.949, 4.459, 4.641], [7.784, 3.036, 8.943]], "Ta": [[5.817, 8.33, 4.598], [10.105, 8.019, 9.074], [2.705, 8.798, 4.504], [1.229, 2.785, 6.21], [3.73, 1.336, 4.166], [7.477, 8.913, 1.817], [8.311, 5.8, 5.698], [10.629, 8.634, 6.029], [10.739, 7.39, 3.025], [9.542, 2.015, 8.56], [10.667, 1.532, 2.862], [3.073, 5.663, 3.33], [4.806, 6.153, 8.513], [8.088, 10.822, 4.906], [8.256, 4.913, 9.278], [0.175, 4.368, 1.278], [2.407, 1.205, 9.232], [4.877, 3.829, 5.974]]}}, "structure_relaxed_by_dft": {"cubic_cell_side_angstrom": 10.816, "positions_angstrom": {"Hf": [[5.302, 0.939, 1.686], [6.145, 1.62, 8.874], [7.767, 2.984, 0.915], [7.375, 3.27, 3.966], [1.923, 9.495, 0.971], [7.461, 9.448, 7.931], [9.902, 10.706, 10.799], [1.325, 4.862, 8.638], [2.195, 8.667, 8.415], [5.247, 8.688, 10.11], [6.073, 5.97, 1.271]], "O": [[2.384, 0.504, 0.136], [6.866, 7.117, 5.501], [3.993, 7.872, 8.157], [7.053, 9.622, 3.63], [0.832, 7.837, 1.54], [10.474, 1.965, 6.82], [9.019, 8.145, 2.461], [4.142, 1.747, 9.287], [6.814, 9.702, 6.027], [1.008, 4.575, 6.515], [0.159, 0.949, 9.29], [9.359, 0.335, 3.58], [6.173, 1.924, 0.076], [5.278, 2.748, 4.397], [6.898, 1.832, 2.47], [6.971, 7.746, 0.385], [2.502, 10.766, 4.606], [9.201, 6.515, 9.801], [3.272, 5.125, 8.811], [4.093, 7.26, 4.14], [5.94, 10.383, 9.034], [5.089, 0.266, 3.677], [6.571, 5.37, 8.482], [0.626, 2.503, 1.37], [4.612, 5.577, 6.65], [3.56, 1.789, 2.357], [0.858, 2.232, 4.309], [1.063, 4.924, 10.606], [10.122, 3.824, 8.793], [9.247, 2.776, 2.594], [3.155, 2.322, 5.923], [9.444, 10.139, 5.967], [1.725, 4.705, 2.433], [10.182, 5.653, 2.5], [4.364, 5.433, 2.047], [0.439, 9.036, 4.233], [6.398, 7.932, 8.568], [9.026, 1.674, 10.578], [4.336, 9.19, 5.44], [4.905, 6.629, 10.429], [2.941, 9.17, 2.614], [6.226, 7.484, 2.79], [6.644, 4.554, 5.44], [1.783, 2.808, 8.197], [8.046, 0.73, 8.047], [7.69, 1.731, 5.312], [8.837, 9.4, 9.561], [1.682, 6.96, 3.901], [0.916, 6.915, 8.588], [8.281, 10.412, 1.127], [8.794, 5.285, 7.366], [2.574, 10.604, 8.084], [9.059, 7.958, 7.373], [7.045, 4.483, 2.383], [9.783, 7.062, 5.076], [5.5, 2.742, 7.323], [5.594, 9.856, 1.046], [3.176, 8.845, 10.32], [9.29, 4.241, 0.294], [0.247, 9.269, 7.784], [6.927, 4.66, 10.758], [3.356, 4.465, 4.719], [0.281, 10.765, 1.661], [0.486, 9.123, 10.209], [1.792, 8.311, 6.247], [8.966, 4.424, 4.657], [7.771, 3.003, 8.918]], "Ta": [[5.8, 8.308, 4.581], [10.082, 7.992, 9.057], [2.682, 8.763, 4.488], [1.247, 2.806, 6.195], [3.7, 1.358, 4.171], [7.428, 8.916, 1.798], [8.316, 5.778, 5.702], [10.602, 8.626, 6.012], [10.687, 7.368, 3.016], [9.523, 1.997, 8.535], [10.666, 1.524, 2.854], [3.053, 5.628, 3.359], [4.84, 6.169, 8.473], [8.04, 0.004, 4.898], [8.269, 4.881, 9.278], [0.168, 4.343, 1.282], [2.397, 1.21, 9.228], [4.875, 3.836, 5.965]]}}, "run_times": ["melt and quench on the learned potential PET-MAD-S 1.6 (with VASP's single points, to correct its pressure), 6 runs (96 to 99 atoms): 3,918 to 8,851 s each on 4 vCPUs (AMD EPYC, Intel Xeon).", "r²SCAN+rVV10 relaxation in VASP, 6 runs (96 to 99 atoms): 338 to 1,571 s each on 16 vCPUs (AMD EPYC, Intel Xeon).", "r²SCAN response to a field in VASP, 4 runs (96 to 99 atoms): 1,379 to 2,959 s each on 16 vCPUs (AMD EPYC, Intel Xeon).", "r²SCAN+rVV10 force constants in VASP, 4 runs (96 to 99 atoms): 521 to 605 s each on 16 vCPUs (AMD EPYC, Intel Xeon).", "r²SCAN+rVV10 elastic constants in VASP, 6 runs (96 to 99 atoms): 756 to 2,000 s each on 16 vCPUs (AMD EPYC, Intel Xeon).", "HSE06 levels in VASP, 4 runs (96 to 99 atoms): 270 to 343 s each on 16 vCPUs (AMD EPYC, Intel Xeon).", "r²SCAN optical spectrum in VASP, 4 runs (96 to 99 atoms): 455 to 3,308 s each on 16 vCPUs (AMD EPYC, Intel Xeon).", "r²SCAN response to a field in VASP (again, by damped steps, as the Born charges had missed their sum rule) (96 atoms): 2,935 s on 16 vCPUs (AMD EPYC)."]}